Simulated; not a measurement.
{"formula": "YbTaH7", "space_group": "P2_1/m", "property": "Bader charges", "method": {"name": "r²SCAN, with Bader's analysis of the density", "program": "our DFT code", "known_error": "In our tests on over 100 crystals, our DFT code's and VASP's mean charges of an element differed by 0.01 e in the median, and by about 0.3 e at most, in perchlorates, where our DFT code's match a calculation with all the electrons."}, "notes": ["A Bader charge is not an oxidation state: in a salt it's usually smaller, and in an alloy it also counts how the atoms share the space.", "Our own script averages the atoms' charges, and gives any maximum of the density on a bond between two like atoms of a non-metal or metalloid to those atoms.", "Electrons between the atoms, as in an electride, count as an atom's unless the density has a maximum there.", "The values leave out spin–orbit coupling.", "The remaining notes are on the crystal's structure and ground state.", "r²SCAN binds trivalent Yb too weakly, by about 0.6 eV for each Yb atom beyond its usual error, and divalent YbCl₂ by 0.4, in our tests against measurement."], "caution": "The crystal's structure or ground state is in some doubt; see the notes after the results.", "values": {"mean_charges_e": {"Yb": 1.65, "Ta": 1.99, "H": -0.52}, "mean_basin_volumes_Å3": {"Yb": 16.3, "Ta": 11.4, "H": 7.6}}, "structure": {"cell": {"a": 5.292, "b": 5.397, "c": 6.07, "beta": 111.01}, "sites": [["Yb", "2e", 0.0966, 0.25, 0.3006], ["Ta", "2e", 0.3691, 0.25, 0.8834], ["H", "2e", 0.0385, 0.25, 0.9059], ["H", "2e", 0.4631, 0.25, 0.2034], ["H", "2e", 0.5018, 0.25, 0.636], ["H", "4f", 0.1492, 0.0608, 0.6429], ["H", "4f", 0.299, 0.5537, 0.9929]], "relaxed_in": "r²SCAN", "starting_structure": "a guess, made by putting other elements into another crystal's structure, and relaxing or resizing it with learned potentials"}, "ground_state": {"method": "r²SCAN", "program": "our DFT code", "energy_above_hull_meV_per_atom": 0, "magnetic_order": "none"}, "notes_on_the_results": {"notes": ["The remaining notes are on the crystal's structure and ground state.", "r²SCAN puts ytterbium's filled 4f states too high, which often closes a gap. In that functional the crystal's electrons nearly fill whole bands, so the real one may well be a semiconductor.", "Spin–orbit coupling takes the ground state's density of states at the Fermi level from 0.18 to 0.53 per eV per atom. So large a change may come from a sharp peak, and is then unreliable."]}, "run_times": {"this_property": ["Our DFT code, r²SCAN single point with Bader charges (18 atoms, 576 k-points): 27 s on 16 vCPUs (Intel Xeon)."]}}